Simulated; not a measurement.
{"formula": "Ag3Cr2O8", "space_group": "Cmce", "property": "band gap", "method": {"name": "HSE06, without phonons or spin–orbit coupling", "program": "dft", "known_error": "In our tests HSE06 and r²SCAN disagreed on which magnets are half-metals, as on Co₂MnSi and Co₂FeSi, and we have no test of one spin's gap against measurement."}, "notes": ["HSE06 exaggerates a metal's splitting of the spins, and can make a half-metal of one that really has no such gap, or no moments.", "The calculation keeps the crystal's symmetry, so it could miss a gap that needs orbitals or charges to order, or atoms to pair.", "The remaining notes are on the crystal's structure and ground state.", "Without a U, r²SCAN can turn an insulating oxide or halide with moments into a metal.", "r²SCAN can give a metal moments that are too large, or that the real one lacks, and can choose the wrong order."], "caution": "The crystal's structure or ground state is in some doubt; see the notes after the results.", "values": {"band_gap_eV": 0.0, "gap_of_one_spin_eV": 2.78, "sizes_of_the_largest_moments_within_atomic_spheres_μB": {"Ag": 0.27, "O": 0.1}}, "structure": {"cell": {"a": 6.709, "b": 12.321, "c": 8.462}, "sites": [["Ag", "4a", 0, 0, 0], ["Ag", "8e", 0.25, 0.1289, 0.25], ["Cr", "8f", 0, 0.1288, 0.614], ["O", "8f", 0, 0.0222, 0.7357], ["O", "8f", 0, 0.2423, 0.7163], ["O", "16g", 0.203, 0.1238, 0.5038]], "relaxed_in": "r²SCAN", "starting_structure": "a calculated one from the Alexandria database"}, "ground_state": {"method": "r²SCAN", "program": "dft", "energy_above_hull_meV_per_atom": 23, "band_gap_eV": 0.0, "magnetic_order": "ferromagnetic", "kind_of_order_is_decided_in_this_method": false}, "notes_on_the_results": {"notes": ["The bands touch, cross or nearly do, so any gap is under 0.05 eV.", "The band edges aren't followed once the gap has closed, so how far the bands overlap or have crossed is unknown.", "It is a half-metal in HSE06: the majority spin has a gap of 2.78 eV, with the Fermi level about 0.5 eV above the gap's lower edge.", "In r²SCAN it isn't a half-metal.", "The remaining notes are on the crystal's structure and ground state.", "The magnetic order is undecided, since the lowest states are too close to rank with confidence.", "The ground state's Fermi level lies about 0.5 eV below a gap of about 1.2 eV, with 2 holes between them for every 26 atoms."]}, "run_times": {"this_property": ["HSE06 single point with band energies (26 atoms, 48 k-points, bands at 8 k-points, spin-polarised): 80 s on 32 vCPUs (AMD EPYC).", "PBEsol+U single point (26 atoms, 12 k-points, spin-polarised): 13 s on 4 vCPUs (AMD EPYC).", "HSE06 single point (26 atoms, 48 k-points, spin-polarised): 83 s on 16 vCPUs (AMD EPYC).", "Together these used 66 vCPU-minutes."]}}